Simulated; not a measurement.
{"formula": "Na2NiO3", "space_group": "Fddd", "property": "Bader charges", "method": {"name": "r²SCAN+U (U = 2.4 eV on Ni), with Bader's analysis of the density", "program": "our DFT code", "known_error": "In our tests on over 100 crystals, our DFT code's and VASP's mean charges of an element differed by 0.01 e in the median, and by about 0.3 e at most, in perchlorates, where our DFT code's match a calculation with all the electrons."}, "notes": ["A Bader charge is not an oxidation state: in a salt it's usually smaller, and in an alloy it also counts how the atoms share the space.", "Our own script averages the atoms' charges, and gives any maximum of the density on a bond between two like atoms of a non-metal or metalloid to those atoms.", "The remaining notes are on the crystal's structure and ground state.", "In a compound of low-spin Fe, Co or Ni without moments, the gap in r²SCAN+U can be too wide as well as too narrow."], "caution": "The crystal's structure or ground state is in some doubt; see the notes after the results.", "structure": {"origin_choice": 2, "cell": {"a": 6.253, "b": 8.578, "c": 17.617}, "sites": [["Na", "16g", 0.125, 0.125, 0.0473], ["Na", "16g", 0.125, 0.125, 0.3688], ["Ni", "16g", 0.125, 0.125, 0.5413], ["O", "16e", 0.4308, 0.125, 0.125], ["O", "32h", 0.0995, 0.3497, 0.7181]], "relaxed_in": "r²SCAN+U (U = 2.4 eV on Ni)", "starting_structure": "a guess, made by putting other elements into another crystal's structure, and relaxing or resizing it with learned potentials"}, "values": {"mean_charges_e": {"Na": 0.85, "Ni": 1.49, "O": -1.07}, "mean_basin_volumes_Å3": {"Na": 7.2, "Ni": 7.3, "O": 12.5}}, "ground_state": {"method": "r²SCAN+U", "program": "our DFT code", "energy_above_hull_meV_per_atom": 30, "magnetic_order": "none"}, "notes_on_the_results": {"notes": ["The remaining notes are on the crystal's structure and ground state.", "Another structure of this formula, one from the Materials Project in space group C2/m, lies 8 meV per atom below the crystal."]}, "run_times": {"this_property": ["Our DFT code, r²SCAN+U single point with Bader charges (24 atoms, 189 k-points): 27 s on 16 vCPUs (Intel Xeon)."]}}